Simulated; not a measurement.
{"formula": "Cu2Mn3O8", "space_group": "C2/m", "property": "magnetic ground state among collinear orders", "method": {"name": "r²SCAN+U (U = 1.7 eV on Mn)", "program": "dft", "known_error": "On oxides and halides with a U in our tests, it told rightly whether a magnet has a net moment or is an antiferromagnet in 158 of 184, missed measured ordered moments by 0.3 μB on average, and gave an order to 10 of 11 that really have none."}, "notes": ["The moments are spins alone, and a site's is that within a sphere whose radius is about 0.4 of its atom's shortest bond.", "A label such as Mn1 counts that element's sites, in the structure's order.", "r²SCAN binds monovalent Cu in oxides too weakly against divalent Cu and the metal, by about 0.1 eV for each Cu atom in our test against measurement. So it makes Cu₂O unstable against CuO and Cu, though the real one is stable."], "caution": "Some of these results are doubtful; see the notes after them.", "values": {"magnetic_order": "antiferromagnetic", "kind_of_order_is_decided_in_this_method": false, "net_moment_μB_per_formula_unit": 0.0, "site_moments_μB": {"Cu": [0.66, -0.66], "Mn1": [2.62, -2.62], "Mn2": [2.58, -2.58], "O2": [0.05, -0.05]}, "list_of_orders": [{"order": "the ground state's order (spins opposed in none of the Mn2–Mn2 pairs at 2.74 Å, none of the Mn1–Mn2 pairs at 2.87 Å and all of the Mn2–Mn2 pairs at 4.80 Å)", "energy_meV_per_magnetic_atom": -108}, {"order": "parallel spins on Mn1 and Mn2 with Cu opposed", "energy_meV_per_magnetic_atom": -102}, {"order": "spins opposed in all of the Mn2–Mn2 pairs at 2.74 Å, half of the Mn1–Mn2 pairs at 2.87 Å and none of the Mn2–Mn2 pairs at 4.80 Å", "energy_meV_per_magnetic_atom": -102}, {"order": "parallel spins (0.1 μB on Cu)", "energy_meV_per_magnetic_atom": 0}]}, "structure": {"cell": {"a": 9.599, "b": 5.636, "c": 4.934, "beta": 100.83}, "sites": [["Cu", "4i", 0.2825, 0, 0.9331], ["Mn", "2a", 0, 0, 0], ["Mn", "4h", 0, 0.258, 0.5], ["O", "4i", 0.1006, 0, 0.362], ["O", "4i", 0.3973, 0, 0.6155], ["O", "8j", 0.1193, 0.2283, 0.8639]], "relaxed_in": "r²SCAN+U (U = 1.7 eV on Mn)", "starting_structure": "a measured one from the Crystallography Open Database"}, "ground_state": {"method": "r²SCAN+U", "program": "dft", "energy_above_hull_meV_per_atom": 12}, "notes_on_the_results": {"notes": ["By their coarse meshes of k-points, the list's energies can be several meV off.", "The magnetic order is undecided, since the states that were compared may fill their orbitals differently. The values are for the one that ends lowest. Spins are parallel out to 2.91 Å, and opposed in all of the Cu–Cu pairs at 2.99 Å and in half of the Cu–Mn2 pairs at 3.44 Å.", "This is the lowest state found from 31 collinear starts. The list's distances and energies, per Cu or Mn atom, are from rougher runs with fewer k-points, on the structure relaxed from parallel spins. With the two compared states relaxed and with the full k-points, this state lies 2.1 meV per Cu or Mn atom below the state whose large Mn spins are parallel. The list leaves out further states, from −100 up. In the list, the state at 0 is a metal.", "Started afresh as the opposed orders were, parallel spins lie at −69 meV per Cu or Mn atom too, with another filling of the orbitals. So the differences from parallel spins in the list aren't couplings of the spins, and the order is in doubt.", "The crystal has moments on Cu, which has no U, and in our tests on such compounds the gap in r²SCAN+U was typically a third of HSE06's."]}}